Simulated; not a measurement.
{"title": "Surface group's replacement, on hydroxylated MgO(111), with 13.1 bridging OH per nm²: aniline replaces a surface OH with NHPh, releasing H₂O", "sort": "surface group's replacement", "process": "Steps of this sort occur in a surface's treatment before or during atomic layer deposition. These molecules and this surface are one of many combinations that were calculated for comparison, and need not be a working process.", "equation": "OH* + aniline → NHPh* + H₂O", "notation": "A star marks what is bound to the surface.", "surface": "hydroxylated MgO(111), with 13.1 bridging OH per nm²", "molecules": ["aniline", "H₂O, water"], "series": [{"series": "on several surfaces: aniline replaces a surface OH with NHPh, releasing H₂O", "what_changes": "the surface", "here": "hydroxylated MgO(111), with 13.1 bridging OH per nm²"}, {"series": "on hydroxylated MgO(111), with 13.1 bridging OH per nm²: HY replaces a surface OH with Y, releasing H₂O", "what_changes": "the molecule HY", "here": "aniline"}], "method": {"slab": "The slab was cut from the bulk crystal, with 3 layers of Mg, of which the lowest is held. Both its outer planes are of OH. The cell has r²SCAN+rVV10's own lattice constants. For this record DFT relaxed all but the 36 held atoms of the slab's 108 (Mg₃₆H₂₄O₄₈), in a periodic cell of 10.28 by 10.28 Å at 120° (0.91 nm²) that is 25 Å high.", "dft": "Plane-wave PAW DFT in our DFT code, with a cutoff of 540 eV (around which the plane waves fade out), the Γ point alone, Gaussian smearing of 0.01 eV and a dipole correction. Each gas is one molecule in a box, at the same cutoff. Structures were converged on r²SCAN+rVV10's own forces, to 0.03 eV/Å unless a doubt says otherwise, by our optimiser, in which a learned potential only chooses the next point. Each energy is then a single point with a search for lower electronic states, magnetic ones included. The values in HSE06-D3(BJ), rev-vdW-DF2, RPBE and ωB97M-V are such single points on r²SCAN+rVV10's structures, and not those methods' own minima or saddles. RPBE has no dispersion term, so can put a state that dispersion binds, as it does a large adsorbed molecule, far too high.", "search": "Paths were searched with the potential PET-MAD (PET-MAD-S 1.6, learned from r²SCAN without spin), with D3(BJ) added. From 6 choices of reacting atoms it relaxed 160 poses with the bonds half made, tried to climb from 32 of them to saddles, and drove the bonds from 20 other starts, and found 25 paths, repeats included. The choices were of these sorts: in place of an OH bonded to three Mg, with the molecule's hydrogen going straight to the OH; in place of an OH bonded to three Mg, with the molecule's proton passed on by an OH bonded to three Mg. A second learned potential made 163 further searches for saddles and relaxed 200 poses of the adsorbed gas. The path that is given began as the second potential's proposal. 6 of the lowest paths were then tried in DFT. The record gives one that runs downhill from the gas if there is one, and otherwise the lowest, preferring those without side reactions. Each saddle has a negative curvature in DFT, and was followed down on both sides. A lower path, or another reaction altogether, may exist. Any barrier between the gas and the path's start wasn't searched for in DFT.", "zero_point_terms": "They are harmonic, from the vibrations of 8 atoms at and around the reacting bonds, with all the others held. Each is for r²SCAN+rVV10's own states, and needn't suit a method whose value is between others. None is given for a value whose free molecule isn't wholly among those atoms.", "warnings": "The optimiser's points go through the program's interface for dynamics, which can warn of a trajectory's energy whenever the search jumps to an unrelated structure. A real change of electronic state at a given structure shows against its single point, and is then listed as a doubt."}, "known_errors": ["This sort of step hasn't been checked against measurements. Where 17 of our saddles' energies from the gas were set against experiments, mostly for small molecules on silicon and metals, r²SCAN+rVV10 was off by 0.38 eV on average (70% of their mean size), and too low in 16. On the same structures the error was 0.30 eV (55%) in rev-vdW-DF2, 0.28 eV (51%) in RPBE.", "In 97 random steps of this kind, searched with one potential, a second search with twice the tries found a path more than 0.1 eV lower, or one with no barrier, in 16, where barriers averaged 0.9 eV. Three slower ones hadn't ended, and neither search can find a mechanism that wasn't among its routes.", "On our structures, mostly of non-metals, VASP's single points repeated 133 of r²SCAN+rVV10's barriers to 0.008 eV on average (1% of their mean size), and 159 reaction energies to 0.012 eV (1%). A finer k-mesh moved such values by under 0.01 eV on average (under 1%), and by 0.17 eV at most.", "Energies are electronic ones, extrapolated to no smearing, with no zero-point, thermal or entropy terms and no spin–orbit coupling. They hold for this slab and coverage, and the slab's size wasn't varied for this case."], "doubts": ["Some of these results are doubtful; see the notes after them."], "reacting_bonds": {"site_and_mechanism": "in place of an OH bonded to three Mg, with the molecule's hydrogen going straight to the OH", "bonds_to_form": ["H116–O91", "Mg79–N109"], "bonds_to_break": ["N109–H116"], "bonds_free_to_break_or_stay": ["Mg77–O91", "Mg79–O91", "Mg80–O91"]}, "outcome": "One saddle was found on the path.", "values": [{"quantity": "barrier", "definition": "The energy of the saddle less that of the path's start.", "eV": {"r²SCAN+rVV10": 2.64, "HSE06-D3(BJ)": 2.73, "rev-vdW-DF2": 2.43, "RPBE": 2.29, "ωB97M-V": 2.78}, "agreement": "The slab's 4 methods with dispersion span 0.35 eV, or 13% of r²SCAN+rVV10's value.", "zero_point_term_to_add_eV": {"r²SCAN+rVV10": -0.08}}, {"quantity": "saddle's energy from the gas", "definition": "The energy of the saddle less that of the reactants apart. It's negative where the saddle lies below the gas's level.", "eV": {"r²SCAN+rVV10": 2.05, "HSE06-D3(BJ)": 2.01, "rev-vdW-DF2": 1.93, "RPBE": 2.56, "ωB97M-V": 2.19}, "agreement": "The slab's 4 methods with dispersion agree on the sign, and span 0.26 eV, or 13% of r²SCAN+rVV10's value. RPBE, without dispersion, has the same sign as r²SCAN+rVV10."}, {"quantity": "reverse barrier", "definition": "The energy of the saddle less that of the path's end.", "eV": {"r²SCAN+rVV10": 0.13, "HSE06-D3(BJ)": 0.11, "rev-vdW-DF2": 0.18, "RPBE": 0.27, "ωB97M-V": 0.16}, "agreement": "The slab's 4 methods with dispersion span 0.07 eV, or 54% of r²SCAN+rVV10's value.", "zero_point_term_to_add_eV": {"r²SCAN+rVV10": -0.06}}, {"quantity": "largest rise", "definition": "Each method's own largest rise from one state to a later one, between the reactants and the products, among the states that it calculated. In r²SCAN+rVV10 it's from the path's start to the saddle.", "eV": {"r²SCAN+rVV10": 2.64, "HSE06-D3(BJ)": 2.73, "rev-vdW-DF2": 2.43, "RPBE": 2.56, "ωB97M-V": 2.78}, "agreement": "The slab's 4 methods with dispersion span 0.35 eV, or 13% of r²SCAN+rVV10's value.", "zero_point_term_to_add_eV": {"r²SCAN+rVV10": -0.08}}, {"quantity": "adsorption energy", "definition": "The energy of the path's start less that of the reactants apart. It's negative where the gas binds, before it reacts. Only places near the reacting sites were searched.", "eV": {"r²SCAN+rVV10": -0.59, "HSE06-D3(BJ)": -0.72, "rev-vdW-DF2": -0.5, "RPBE": 0.27, "ωB97M-V": -0.59}, "agreement": "The slab's 4 methods with dispersion agree on the sign, and span 0.22 eV, or 37% of r²SCAN+rVV10's value. RPBE, without dispersion, has the opposite sign to r²SCAN+rVV10."}, {"quantity": "reaction energy", "definition": "The energy of the products apart less that of the reactants apart. It's negative where the step releases energy. The surface after was relaxed from this path's end, and may not be in its lowest form.", "eV": {"r²SCAN+rVV10": 1.03, "HSE06-D3(BJ)": 0.77, "rev-vdW-DF2": 1.03, "RPBE": 1.57, "ωB97M-V": 0.99}, "agreement": "The slab's 4 methods with dispersion agree on the sign, and span 0.26 eV, or 25% of r²SCAN+rVV10's value. RPBE, without dispersion, has the same sign as r²SCAN+rVV10."}, {"quantity": "reaction energy before anything leaves", "definition": "The energy of the path's end less that of the reactants apart.", "eV": {"r²SCAN+rVV10": 1.92, "HSE06-D3(BJ)": 1.9, "rev-vdW-DF2": 1.75, "RPBE": 2.29, "ωB97M-V": 2.04}, "agreement": "The slab's 4 methods with dispersion agree on the sign, and span 0.29 eV, or 15% of r²SCAN+rVV10's value. RPBE, without dispersion, has the same sign as r²SCAN+rVV10."}, {"quantity": "desorption energy of what leaves", "definition": "The energy of the products apart less that of the path's end. It includes the surface's relaxation afterwards, and no barrier to it was searched for.", "eV": {"r²SCAN+rVV10": -0.9, "HSE06-D3(BJ)": -1.14, "rev-vdW-DF2": -0.71, "RPBE": -0.72, "ωB97M-V": -1.04}, "agreement": "The slab's 4 methods with dispersion agree on the sign, and span 0.43 eV, or 48% of r²SCAN+rVV10's value. RPBE, without dispersion, has the same sign as r²SCAN+rVV10.", "zero_point_term_to_add_eV": {"r²SCAN+rVV10": -0.07}}], "rate_constants": {"about": "log₁₀ of rates in s⁻¹ over one saddle at one site, by harmonic transition-state theory. Each takes its method's energies, and r²SCAN+rVV10's quantum vibrations of the atoms that the zero-point terms cover, with those under 50 cm⁻¹ raised to that. The spread is that of the methods with dispersion. It isn't the whole error, since tunnelling, other paths, anharmonic motion and the other atoms' entropy are left out. None is given where a barrier is too low for the theory, or from a molecule that the method binds by under 3kT. They haven't been checked against measurements, and aren't rates of growth or etching.", "tables": [{"of": "From the path's start over the saddle. The molecule can desorb instead, so this doesn't rank gases by how readily they react.", "rates": [{"celsius": 100, "log10_per_second": {"r²SCAN+rVV10": -22.0, "HSE06-D3(BJ)": -23.2, "rev-vdW-DF2": -19.1, "RPBE": null, "ωB97M-V": -23.8}, "spread_in_decades": 4.7}, {"celsius": 200, "log10_per_second": {"r²SCAN+rVV10": -14.7, "HSE06-D3(BJ)": -15.6, "rev-vdW-DF2": -12.5, "RPBE": null, "ωB97M-V": -16.2}, "spread_in_decades": 3.7}, {"celsius": 300, "log10_per_second": {"r²SCAN+rVV10": -10.0, "HSE06-D3(BJ)": -10.7, "rev-vdW-DF2": -8.1, "RPBE": null, "ωB97M-V": -11.2}, "spread_in_decades": 3.1}, {"celsius": 400, "log10_per_second": {"r²SCAN+rVV10": -6.7, "HSE06-D3(BJ)": -7.3, "rev-vdW-DF2": -5.1, "RPBE": null, "ωB97M-V": -7.7}, "spread_in_decades": 2.6}]}]}, "notes": ["A separate search over sites and conformers found no product of this equation alone that lies more than 0.05 eV below this path's."], "states": {"about": "All of these are r²SCAN+rVV10's, unless a key names another method. An atom's number is its place in the cell, and a bonded neighbour is any atom within about 1.3 times the sum of the covalent radii, which at a saddle can be a mere contact. Energies count from the surface before the step, with any arriving gas far away. An imaginary wavenumber is from DFT's curvature along a direction that the optimiser's model gave, so its size is a lower limit. Stiff vibrations are the harmonic ones above 1300 cm⁻¹, of the atoms around the reacting bonds alone. A slab's gap and edges are those of the whole thin slab at its k-points, surface states and underside included, so they aren't the material's own. Where a molecule has no bound empty level, its LUMO is a state of its box. The dipole is the whole cell's, and is positive where its positive end is on top.", "in_order": [{"state": "the surface before the step", "is": "a minimum", "lengths_Å": {"Mg77–O91": 2.02, "Mg79–O91": 2.02, "Mg80–O91": 2.02}, "stiff_vibrations_per_cm": [3932], "bonded_neighbours_Å": {"Mg77": "O88 2.02, O89 2.02, O91 2.02, O67 2.10, O68 2.10, O65 2.10", "Mg79": "O91 2.02, O90 2.02, O94 2.02, O71 2.10, O70 2.10, O67 2.10", "Mg80": "O91 2.02, O92 2.02, O95 2.02, O63 2.10, O71 2.10, O68 2.10", "O91": "H103 0.95, Mg80 2.02, Mg79 2.02, Mg77 2.02"}, "bader_charges_e": {"Mg77": 1.75, "Mg79": 1.75, "Mg80": 1.75, "O91": -1.43}, "gap_eV": {"r²SCAN+rVV10": 3.25, "HSE06-D3(BJ)": 3.86}, "band_edges_from_the_vacuum_eV": {"r²SCAN+rVV10": {"highest_filled": -3.82, "lowest_empty": -0.57}, "HSE06-D3(BJ)": {"highest_filled": -4.51, "lowest_empty": -0.66}}, "dipole_e_Å": 0.0}, {"state": "the arriving gas", "is": "a molecule of C₆H₇N", "lengths_Å": {"N109–H116": 1.01}, "stiff_vibrations_per_cm": [1647, 3561, 3662], "bonded_neighbours_Å": {"N109": "H117 1.01, H116 1.01, C110 1.39", "H116": "N109 1.01"}, "bader_charges_e": {"N109": -1.15, "H116": 0.39}, "homo_lumo_gap_eV": {"r²SCAN+rVV10": 4.29, "HSE06-D3(BJ)": 5.05}}, {"state": "the path's start", "is": "a minimum", "energy_eV": -0.59, "lengths_Å": {"H116–O91": 2.01, "Mg79–N109": 3.66, "N109–H116": 1.03, "Mg77–O91": 2.07, "Mg79–O91": 2.06, "Mg80–O91": 2.07}, "stiff_vibrations_per_cm": [1679, 3302, 3563, 3857], "bonded_neighbours_Å": {"Mg77": "O88 2.01, O89 2.02, O91 2.07, O67 2.07, O65 2.09, O68 2.10", "Mg79": "O94 2.00, O90 2.01, O91 2.06, O71 2.11, O67 2.11, O70 2.13", "Mg80": "O95 2.00, O92 2.02, O91 2.07, O71 2.08, O63 2.09, O68 2.11", "O91": "H103 0.96, Mg79 2.06, Mg80 2.07, Mg77 2.07", "N109": "H117 1.01, H116 1.03, C110 1.39", "H116": "N109 1.03"}, "bader_charges_e": {"Mg77": 1.75, "Mg79": 1.76, "Mg80": 1.75, "O91": -1.44, "N109": -1.16, "H116": 0.45, "sum over the atoms from the gas": 0.0}, "gap_eV": {"r²SCAN+rVV10": 3.26, "HSE06-D3(BJ)": 3.87}, "dipole_e_Å": -0.43}, {"state": "the saddle", "is": "a saddle", "energy_eV": 2.05, "lengths_Å": {"H116–O91": 1.06, "Mg79–N109": 2.15, "N109–H116": 1.56, "Mg77–O91": 2.34, "Mg79–O91": 2.06, "Mg80–O91": 2.19}, "angles_deg": {"N109–H116–O91": 150, "Mg77–O91–H116": 158, "Mg79–O91–H116": 71, "Mg80–O91–H116": 116, "H116–N109–Mg79": 63, "O91–Mg79–N109": 74}, "imaginary_wavenumber_per_cm": 119, "stiff_vibrations_per_cm": [1656, 2161, 2767, 3468], "bonded_neighbours_Å": {"Mg77": "O67 1.97, O88 2.00, O65 2.00, O68 2.04, O89 2.08, O91 2.34, H103 2.11", "Mg79": "O90 1.88, O94 1.89, O91 2.06, H116 2.00, N109 2.15", "Mg80": "O95 2.01, O71 2.03, O92 2.05, O63 2.06, O68 2.08, O91 2.19", "O91": "H103 1.02, H116 1.06, Mg79 2.06, Mg80 2.19, Mg77 2.34", "N109": "H117 1.02, C110 1.39, Mg79 2.15", "H116": "O91 1.06, Mg79 2.00"}, "bader_charges_e": {"Mg77": 1.74, "Mg79": 1.76, "Mg80": 1.75, "O91": -1.41, "N109": -1.33, "H116": 0.58}, "gap_eV": {"r²SCAN+rVV10": 3.19, "HSE06-D3(BJ)": 3.82}, "dipole_e_Å": -0.32, "other_bonds_since_the_reactants": "O67–Mg79, O70–Mg79 and O71–Mg79 parted"}, {"state": "the path's end", "is": "a minimum", "energy_eV": 1.92, "lengths_Å": {"H116–O91": 0.97, "Mg79–N109": 2.06, "N109–H116": 2.81, "Mg77–O91": 2.5, "Mg79–O91": 2.08, "Mg80–O91": 2.43}, "stiff_vibrations_per_cm": [1301, 1671, 2290, 3463, 3634], "bonded_neighbours_Å": {"Mg77": "O67 1.96, O65 1.99, O88 1.99, O68 2.03, O89 2.08, O91 2.50, H103 2.16", "Mg79": "O90 1.92, O94 1.93, O91 2.08, N109 2.06", "Mg80": "O71 1.99, O95 2.01, O63 2.02, O68 2.04, O92 2.05, O91 2.43", "O91": "H116 0.97, H103 1.05, Mg79 2.08, Mg80 2.43, Mg77 2.50", "N109": "H117 1.02, C110 1.36, Mg79 2.06", "H116": "O91 0.97"}, "bader_charges_e": {"Mg77": 1.74, "Mg79": 1.75, "Mg80": 1.75, "O91": -1.36, "N109": -1.35, "H116": 0.6}, "gap_eV": {"r²SCAN+rVV10": 2.84, "HSE06-D3(BJ)": 3.15}, "dipole_e_Å": -0.67, "other_bonds_since_the_reactants": "O67–Mg79, O70–Mg79 and O71–Mg79 parted"}, {"state": "the surface after the step", "is": "a minimum", "lengths_Å": {"Mg79–N109": 2.25}, "stiff_vibrations_per_cm": [1553, 3372], "bonded_neighbours_Å": {"Mg77": "O88 2.00, O89 2.02, O67 2.06, O65 2.06, O68 2.10, H117 2.13, N109 2.28", "Mg79": "O94 2.00, O90 2.00, O67 2.11, O71 2.11, O70 2.15, N109 2.25", "Mg80": "O95 2.00, O92 2.02, O71 2.06, O63 2.06, O68 2.10, H117 2.13, N109 2.28", "N109": "H117 1.02, C110 1.38, Mg79 2.25, Mg80 2.28, Mg77 2.28"}, "bader_charges_e": {"Mg77": 1.74, "Mg79": 1.75, "Mg80": 1.74, "N109": -1.44}, "gap_eV": {"r²SCAN+rVV10": 2.43, "HSE06-D3(BJ)": 2.74}, "band_edges_from_the_vacuum_eV": {"r²SCAN+rVV10": {"highest_filled": -4.36, "lowest_empty": -1.93}, "HSE06-D3(BJ)": {"highest_filled": -4.77, "lowest_empty": -2.04}}, "dipole_e_Å": -0.7, "other_bonds_since_the_reactants": "Mg77–N109, Mg77–H117, Mg80–N109 and Mg80–H117 formed"}, {"state": "the leaving gas", "is": "a molecule of H₂O", "lengths_Å": {"H116–O91": 0.96}, "stiff_vibrations_per_cm": [1641, 3811, 3912], "bonded_neighbours_Å": {"O91": "H103 0.96, H116 0.96", "H116": "O91 0.96"}, "bader_charges_e": {"O91": -1.13, "H116": 0.57}, "homo_lumo_gap_eV": {"r²SCAN+rVV10": 7.22, "HSE06-D3(BJ)": 7.97}}]}, "structures": {"about": "Positions in Å of the reacting groups and the atoms that hold them, with the vacuum along +z. The slab is periodic in its plane, so two bonded atoms may be printed a cell apart. The minima and saddles are r²SCAN+rVV10's.", "the path's start": "O63 5.14 8.90 11.65; O65 0.00 5.93 11.65; O67 2.57 4.45 11.67; O68 2.56 7.42 11.67; O70 5.13 2.97 11.67; O71 5.13 5.93 11.66; Mg77 1.71 5.91 12.86; Mg79 4.27 4.46 12.92; Mg80 4.30 7.41 12.87; O88 0.86 4.44 13.93; O89 0.88 7.40 13.95; O90 3.42 2.97 13.95; O91 3.41 5.96 14.03; O92 3.43 8.87 13.95; O94 6.01 4.46 13.91; O95 6.01 7.41 13.91; H103 3.03 6.55 14.69; N109 4.43 4.66 16.57; C110 5.57 5.35 16.94; C111 6.77 4.69 17.26; C112 7.91 5.40 17.60; C113 7.89 6.79 17.64; C114 6.70 7.46 17.35; C115 5.56 6.76 17.02; H116 3.96 5.08 15.75; H117 4.63 3.69 16.35; H118 6.79 3.60 17.22; H119 8.82 4.86 17.83; H120 8.79 7.34 17.90; H121 6.67 8.54 17.40; H122 4.64 7.28 16.79", "the saddle": "O63 5.15 8.92 11.65; O65 -0.03 5.93 11.65; O67 2.48 4.44 11.63; O68 2.56 7.39 11.72; O70 5.18 2.88 11.64; O71 5.17 6.02 11.64; Mg77 1.66 5.86 12.72; Mg79 4.28 4.43 14.52; Mg80 4.32 7.43 12.82; O88 0.89 4.47 13.93; O89 1.01 7.35 14.03; O90 3.34 2.84 14.17; O91 3.30 6.24 14.35; O92 3.45 8.92 13.92; O94 6.12 4.46 14.06; O95 5.99 7.40 13.95; H103 2.44 6.77 14.45; N109 4.39 5.36 16.46; C110 5.54 5.98 16.95; C111 6.77 5.29 16.97; C112 7.95 5.93 17.32; C113 7.96 7.27 17.71; C114 6.74 7.95 17.76; C115 5.56 7.32 17.39; H116 3.76 6.20 15.30; H117 3.60 5.60 17.05; H118 6.77 4.23 16.72; H119 8.88 5.36 17.32; H120 8.88 7.76 18.00; H121 6.72 8.98 18.09; H122 4.62 7.87 17.42", "the path's end": "O63 5.15 8.92 11.65; O65 -0.04 5.94 11.64; O67 2.48 4.45 11.62; O68 2.57 7.39 11.72; O70 5.18 2.87 11.63; O71 5.17 6.03 11.62; Mg77 1.65 5.86 12.70; Mg79 4.32 4.43 14.86; Mg80 4.34 7.44 12.75; O88 0.90 4.48 13.93; O89 1.06 7.31 14.08; O90 3.37 2.89 14.21; O91 3.28 6.20 14.57; O92 3.46 8.87 13.94; O94 6.08 4.45 14.07; O95 5.93 7.37 13.98; H103 2.36 6.70 14.56; N109 4.81 4.99 16.78; C110 6.09 5.38 17.03; C111 7.15 4.44 16.93; C112 8.48 4.82 17.09; C113 8.83 6.15 17.35; C114 7.80 7.08 17.49; C115 6.47 6.71 17.35; H116 3.91 6.88 14.90; H117 4.18 5.73 17.10; H118 6.90 3.40 16.78; H119 9.26 4.07 17.03; H120 9.86 6.43 17.50; H121 8.03 8.11 17.74; H122 5.69 7.46 17.48"}, "notes_on_the_results": {"doubts": ["The old group bridged, but at the path's end N109 has no bond to Mg77 and Mg80. The new group takes that place only once the old one has gone, as the reaction energy includes.", "What leaves is still bonded at the path's end (Mg79–O91), yet its leaving costs little or nothing. The surface's rearrangement afterwards probably hides that cost, so the desorption energy and the largest rise may be far too low.", "Another proposed path, which might be lower, came to nothing in DFT. The path has a hump, at which no saddle was found."]}, "run_times": ["search for the step's paths with the learned potential PET-MAD and D3(BJ) (122 atoms): 5,201 s on 16 vCPUs (Intel Xeon).", "first guesses at the step's saddles with the learned potential PET-MAD and D3(BJ) (122 atoms): 485 s on 16 vCPUs (AMD EPYC).", "searches for saddles and their ends with a learned potential, and not DFT, 3 runs (122 atoms): 50 to 120 s each on one shared H100.", "turning groups about their bonds, with no energies: 2 s on 4 vCPUs (Intel Xeon).", "relaxations with a learned potential, and not DFT, 2 runs (119 to 122 atoms): 14 to 40 s each on one shared H100.", "checks of the proposed structures with the learned potential PET-MAD and D3(BJ), 2 runs (122 atoms): 40 to 234 s each on 8 vCPUs (AMD EPYC).", "r²SCAN+rVV10 relaxation in our DFT code, with the learned potential PET-MAD choosing the steps, 11 runs (108 to 122 atoms): 24 to 184 s each on 16 vCPUs (AMD EPYC, AMD EPYC 9755, Intel Xeon).", "r²SCAN+rVV10 single point in our DFT code, with a search for lower electronic states, 14 runs (108 to 122 atoms): 27 to 476 s each on 16 vCPUs (AMD EPYC, AMD EPYC 9755, Intel Xeon).", "r²SCAN+rVV10 relaxation of a molecule in our DFT code, with the learned potential PET-MAD choosing the steps, 2 runs (3 to 14 atoms): 23 to 38 s each on 8 vCPUs (AMD EPYC, Intel Xeon).", "r²SCAN+rVV10 single point of a molecule in our DFT code, with a search for lower electronic states, 2 runs (3 to 14 atoms): 36 to 66 s each on 8 vCPUs (AMD EPYC, AMD EPYC 9755).", "r²SCAN+rVV10 search for saddles and their ends in our DFT code, with the learned potential PET-MAD choosing the steps (122 atoms): 4,714 s on 16 vCPUs (Intel Xeon).", "search for the lowest product with the learned potential PET-MAD and D3(BJ) (122 atoms): 324 s on 16 vCPUs (AMD EPYC).", "rev-vdW-DF2 single point of a molecule in our DFT code, with a search for lower electronic states, 2 runs (3 to 14 atoms): 19 to 34 s each on 8 vCPUs (AMD EPYC, AMD EPYC 9755).", "RPBE single point of a molecule in our DFT code, with a search for lower electronic states, 2 runs (3 to 14 atoms): 11 to 19 s each on 8 vCPUs (AMD EPYC, AMD EPYC 9755).", "HSE06-D3(BJ) single point of a molecule in our DFT code, with a search for lower electronic states, 2 runs (3 to 14 atoms): 21 to 44 s each on 8 vCPUs (AMD EPYC, AMD EPYC 9755).", "ωB97M-V single point of a molecule in our DFT code, with a search for lower electronic states, 2 runs (3 to 14 atoms): 78 to 121 s each on 8 vCPUs (AMD EPYC, AMD EPYC 9755).", "rev-vdW-DF2 single point in our DFT code, with a search for lower electronic states (108 atoms): 37 s on 16 vCPUs (AMD EPYC).", "RPBE single point in our DFT code, with a search for lower electronic states (108 atoms): 21 s on 16 vCPUs (AMD EPYC).", "HSE06-D3(BJ) single point in our DFT code, with a search for lower electronic states (108 atoms): 14 s on one H200.", "ωB97M-V single point in our DFT code, with a search for lower electronic states (108 atoms): 22 s on one H200.", "rev-vdW-DF2 single points on 4 structures in our DFT code, with a search for lower electronic states (122 atoms): 528 s on 16 vCPUs (Intel Xeon).", "RPBE single points on 4 structures in our DFT code, with a search for lower electronic states (122 atoms): 79 s on 16 vCPUs (AMD EPYC).", "HSE06-D3(BJ) single points on 4 structures in our DFT code, with a search for lower electronic states (122 atoms): 991 s on 16 vCPUs (AMD EPYC 9755).", "ωB97M-V single points on 4 structures in our DFT code, with a search for lower electronic states (122 atoms): 2,539 s on 16 vCPUs (Intel Xeon).", "r²SCAN+rVV10 force constants by finite differences in our DFT code, 5 runs (108 to 122 atoms): 133 to 872 s each on 16 vCPUs (AMD EPYC, AMD EPYC 9755, Intel Xeon).", "r²SCAN+rVV10 force constants by finite differences in our DFT code, 2 runs (3 to 14 atoms): 79 to 140 s each on 8 vCPUs (AMD EPYC 9755)."]}